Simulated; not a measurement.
{"formula": "Sr2Hf3S8", "space_group": "C2/m", "property": "relaxed structure and formation energy", "method": {"name": "r²SCAN+rVV10", "program": "dft", "known_error": "On compounds with a large volume per atom in our tests, it missed measured formation enthalpies by 0.06 eV per atom and volumes by 1.7% on average. Its competing phases and elements may have used any of our builds. Put on one zero, their energies agreed within 0.13 meV per atom in nine of ten, but about one magnetic run in fifty ended in another state."}, "notes": ["A learned potential took the relaxation's first steps, and DFT finished it. No distortion of lower symmetry was looked for, except any that an order of spins or orbitals brings, so the crystal may be unstable against one.", "The values with spin–orbit coupling rest on a further run, with no atom moved. All the others leave it out.", "The hull is built from a list of measured and predicted phases of these elements, in the same method. Most of those were relaxed by a learned potential and then loosely by DFT, which in a few left the potential's cell as it was.", "In our tests the cohesive energies of 22 transition metals missed by 0.4 eV per atom on average, and a compound carries its elements' errors in proportion.", "A label such as Hf1 counts that element's sites, in the structure's order.", "Our list of phases has no other structure of this formula, so none was compared.", "The gap in r²SCAN+rVV10 is typically 20 to 30% too narrow, by our tests."], "structure": {"cell": {"a": 14.247, "b": 7.526, "c": 6.453, "beta": 108.59}, "sites": [["Sr", "4i", 0.2624, 0, 0.8335], ["Hf", "2a", 0, 0, 0], ["Hf", "4h", 0, 0.2627, 0.5], ["S", "4i", 0.1033, 0, 0.402], ["S", "4i", 0.3878, 0, 0.5468], ["S", "8j", 0.1049, 0.2332, 0.8981]], "relaxed_in": "r²SCAN+rVV10", "before_relaxation": {"source": "a calculated one from the Alexandria database", "space_group": "C2/m", "cell": {"a": 14.364, "b": 7.59, "c": 6.494, "beta": 108.59}, "sites": [["Sr", "4i", 0.2626, 0, 0.8338], ["Hf", "2a", 0, 0, 0], ["Hf", "4h", 0, 0.2626, 0.5], ["S", "4i", 0.1024, 0, 0.4016], ["S", "4i", 0.3894, 0, 0.5485], ["S", "8j", 0.1049, 0.2317, 0.8969]]}}, "values": {"formation_energy_eV_per_atom": -2.016, "energy_above_hull_meV_per_atom": 33, "cohesive_energy_eV_per_atom": 5.75, "band_gap_eV": 2.01, "gap_is_direct": false, "least_direct_gap_eV": 2.1, "density_g_per_cm3": 4.9, "volume_Å3_per_atom": 25.22, "magnetic_order": "none", "formation_energy_with_spin_orbit_eV_per_atom": -2.014, "band_gap_with_spin_orbit_eV": 2.01, "least_direct_gap_with_spin_orbit_eV": 2.07, "dimensions_of_bonding": 3, "is_polar": false, "nearest_neighbours_Å": {"Hf–S": 2.48, "Sr–S": 2.92}, "neighbours": {"Sr": "6 S (2 at 2.92, 1 at 2.95 and 3 at 2.98 Å) [SrS₆ trigonal prism]", "Hf1": "6 S (4 at 2.52 and 2 at 2.54 Å) [HfS₆ octahedron, angles 86 to 94°]", "Hf2": "6 S (2 at 2.48, 2 at 2.54 and 2 at 2.66 Å) [HfS₆ octahedron, angles 83 to 98°]", "S1": "3 Hf (1 at 2.54 and 2 at 2.66 Å) and 1 Sr at 2.98 Å", "S2": "2 Hf at 2.48 Å (92° apart) and 1 Sr at 2.95 Å", "S3": "2 Hf at 2.52 and 2.54 Å (97° apart) and 2 Sr at 2.92 and 2.98 Å"}, "shortest_distances_of_other_pairs_Å": {"Hf–Hf": 3.57}, "lowest_mixture_of_other_formulas": [{"formula": "SrHfS3", "space_group": "Pnma", "share_of_atoms": 0.769, "formation_energy_eV_per_atom": -2.122, "structure_is_from": "OQMD"}, {"formula": "HfS2", "space_group": "P-3m1", "share_of_atoms": 0.231, "formation_energy_eV_per_atom": -1.806, "structure_is_from": "the Materials Project"}], "energy_above_that_mixture_meV_per_atom": 33}, "notes_on_the_results": {"notes": ["Through its 6 S, Sr shares edges with 2 Sr and 3 Hf, and corners with 7 Hf. Through its 6 S, Hf1 shares edges with 2 Sr and 4 Hf, and corners with 6 Sr. Through its 6 S, Hf2 shares edges with 2 Sr and 4 Hf, and corners with 4 Sr.", "The formation energy is relative to fcc Sr (ferromagnetic in r²SCAN+rVV10, unlike the real metal; the moments lower that metal by about 8 meV per Sr atom), hcp Hf and orthorhombic S₈.", "The relaxed crystal is itself among the listed phases, one from Alexandria.", "No moments survive from a start with parallel spins.", "The band gap is indirect, from the zone-boundary point k = (0.5, 0.5, −0.5) to a point near k = (0.01, 0.12, −0.5). The least direct gap lies at Γ. Here k is in the reciprocal axes of the conventional cell."]}, "run_times": {"relaxation_and_ground_state": ["The learned potential PET-MAD, first guess at the structure, which DFT may not use (13 atoms): 10 s on 4 vCPUs (AMD EPYC).", "r²SCAN+rVV10 single point, 2 runs (13 atoms): 11 s (24 k-points) and 12 s (30 k-points, spin-polarised) on 4 vCPUs (AMD EPYC).", "r²SCAN+rVV10 single point (13 atoms, 135 k-points): 9 s on 16 vCPUs (AMD EPYC).", "r²SCAN+rVV10 relaxation (13 atoms, 30 k-points, 5 steps): 8 s on 16 vCPUs (AMD EPYC).", "r²SCAN+rVV10 single point with band energies, 4 runs (13 atoms, 30 k-points): from 11 s (bands at 92 k-points) to 12 s (bands at 51 k-points) on 16 vCPUs (AMD EPYC), summing to 45 s.", "r²SCAN+rVV10+SOC single point with band energies (13 atoms, 24 k-points, bands at 12 k-points): 15 s on 16 vCPUs (AMD EPYC).", "Together these used 23 vCPU-minutes."]}}